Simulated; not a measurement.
{"material": "amorphous Zn₇₅Sn₁₆Zr₉ oxide", "family": "amorphous oxide semiconductors", "design": {"base": "Zn", "second": "Sn", "second_percent": 16, "third": "Zr", "third_percent": 9, "fourth": null, "fourth_percent": 0}, "nominal_atomic_percent": {"O": 55.56, "Sn": 7.11, "Zn": 33.33, "Zr": 4.0}, "method": "One cell of this glass, which learned potentials quenched from the melt and DFT then relaxed. One cell's values scatter about the glass's. Springs kept the hot anions from pairing. So fast a quench leaves more disorder than a real glass has, and the composition may really crystallise or unmix. VASP then calculated the cells in r²SCAN+rVV10 at one k-point, without spin. A cell counts as relaxed if no force is over 0.15 eV/Å. A learned potential proposes how the ions follow a strain or a field, and directions in which it slides are pinned. That can leave one cell's modulus a fifth too high. The moduli are Voigt's averages, an upper bound. Neighbours are counted within 1.32 times the cation's usual distance to its three nearest anions, and their means are over the cations. The mean bond length averages each kind of bond's median. The formation energy is from the elements' crystals and molecules, whose runs had their own cutoff and k-meshes, with no correction. The electrons' responses are plain r²SCAN's. ε∞ is from our DFT code, by perturbation theory on a 3×3×3 mesh, with the cells as VASP had relaxed them. The ions' part of κ is VASP's, with Born charges from a finite field at one k-point. The spectrum is VASP's, of independent electrons on a 3×3×3 mesh, with the empty bands raised by HSE06's shift. Tauc's line is fitted where α is 30,000 to 200,000 per cm, and no gap is given where it ends well below the cells' lowest transitions. The index is at 633 nm, from our DFT code's ε∞, with that spectrum's dispersion.", "check_against_measurements": {"summary": "Against measurements on dense films and bulk glasses of oxides and oxynitrides, this method's mean error, and its root-mean-square error in a change, were: density 1% low and 5% (45 cases); Young's modulus 18% low and 21% (29 cases); index 1% high and 3% (34 cases); dielectric constant κ 3% low and 37% (76 cases); Tauc gap 13% low and 23% (31 cases, and 1 with no value). Over amorphous materials of all sorts, they were 1% high and 2% for 50 bond lengths, and 1% high and 13% for 53 coordination numbers. No formation energy or thermal conductivity was compared. Those cases had ε∞ from VASP's finite field at one k-point, so the index and κ with our DFT code's ε∞ haven't been compared with measurements.", "properties": {"density": {"bar": "met", "least_change_taken_as_resolved": "12%"}, "Young's modulus": {"bar": "missed, with an error in a change of 21% (23% among films), against a bar of 11% and 64% for predicting no change", "least_change_taken_as_resolved": "26%"}, "refractive index": {"bar": "missed, with an error in a change of 4.1% among films, against a bar of 3.5% and 19% for predicting no change", "least_change_taken_as_resolved": "7%"}, "dielectric constant κ": {"bar": "missed, with an error in a change of 37% (45% among films), against a bar of 15% and 90% for predicting no change", "least_change_taken_as_resolved": "57%"}, "mean bond length": {"bar": "missed, with an error in a change of 2.7% among films, against a bar of 2% and 22% for predicting no change", "least_change_taken_as_resolved": "4%"}, "mean coordination number": {"bar": "missed, with an error in a change of 13% (15% among films), against a bar of 10% and 69% for predicting no change", "least_change_taken_as_resolved": "17%"}}}, "atoms_in_the_cell": {"O": 55, "Sn": 7, "Zn": 33, "Zr": 4}, "density_g_per_cm3": 5.783, "youngs_modulus_gpa": 103.756, "mean_coordination": 4.636, "mean_bond_length_angstrom": 2.014, "formation_energy_ev_per_atom": -1.845, "static_dielectric_constant": 14.019, "refractive_index": 2.093, "bulk_modulus_gpa": 110.835, "shear_modulus_gpa": 38.6, "electronic_dielectric_constant": 4.189, "hse06_gap_between_levels_at_gamma_ev": 2.764, "failures": [], "structure_from_the_learned_potential": {"cubic_cell_side_angstrom": 10.687, "positions_angstrom": {"O": [[3.731, 4.184, 10.054], [9.805, 7.768, 7.007], [2.607, 10.034, 5.771], [9.151, 3.359, 9.628], [0.507, 1.143, 5.739], [10.141, 9.472, 9.189], [7.207, 1.986, 4.581], [7.355, 8.47, 8.645], [0.828, 3.983, 7.676], [8.108, 4.992, 4.299], [8.156, 5.265, 7.05], [6.157, 5.989, 9.751], [9.225, 7.868, 4.003], [1.696, 8.661, 3.159], [6.799, 10.067, 3.416], [5.884, 1.665, 1.922], [5.235, 9.059, 0.535], [1.702, 5.684, 2.609], [9.481, 0.196, 3.445], [8.429, 10.539, 6.145], [4.254, 7.645, 8.353], [6.249, 4.499, 1.63], [4.212, 10.322, 2.933], [1.27, 3.57, 10.686], [4.797, 8.478, 5.853], [2.548, 3.853, 5.04], [1.221, 6.761, 10.53], [3.521, 3.76, 2.013], [2.523, 9.44, 0.268], [3.613, 1.58, 0.155], [6.188, 2.588, 9.947], [9.481, 6.276, 9.375], [1.731, 1.264, 2.982], [3.394, 4.634, 7.534], [7.905, 0.088, 0.238], [9.507, 5.297, 1.868], [1.636, 6.75, 7.613], [8.721, 2.683, 6.516], [10.149, 8.627, 1.476], [0.036, 5.54, 5.25], [4.863, 7.036, 3.061], [7.21, 7.554, 5.722], [4.273, 1.702, 5.0], [1.795, 9.269, 8.148], [0.298, 0.825, 0.606], [5.352, 4.787, 5.071], [1.177, 1.435, 8.762], [8.618, 2.387, 1.7], [7.308, 7.642, 1.317], [6.083, 2.896, 7.036], [5.664, 0.057, 7.527], [3.831, 6.581, 0.567], [10.339, 2.932, 3.846], [2.849, 6.668, 5.347], [3.565, 1.911, 7.727]], "Sn": [[2.372, 3.151, 8.784], [7.171, 3.923, 5.712], [1.745, 5.225, 6.314], [8.992, 6.554, 5.583], [9.376, 1.478, 5.045], [4.976, 3.059, 0.749], [5.545, 0.992, 3.72]], "Zn": [[7.848, 9.163, 4.768], [4.261, 3.316, 6.294], [5.497, 8.815, 2.566], [7.853, 0.571, 2.144], [9.559, 3.936, 7.781], [10.422, 1.634, 2.314], [8.039, 4.04, 2.529], [1.341, 8.238, 1.224], [5.92, 8.687, 7.395], [7.001, 9.103, 10.455], [9.681, 4.932, 0.01], [7.893, 2.121, 10.586], [4.032, 10.578, 0.964], [7.037, 1.165, 6.673], [1.265, 0.181, 7.128], [3.981, 4.359, 3.753], [2.481, 10.334, 3.821], [10.555, 2.174, 10.014], [7.689, 6.464, 8.666], [9.669, 10.022, 0.287], [5.278, 1.688, 8.617], [10.521, 9.203, 3.374], [4.072, 0.375, 6.45], [9.005, 7.177, 2.089], [3.778, 8.241, 10.093], [1.457, 10.481, 9.786], [2.825, 7.102, 3.47], [4.525, 5.637, 8.775], [5.512, 6.838, 4.96], [0.05, 4.847, 3.411], [1.522, 2.338, 4.574], [2.15, 2.072, 1.316], [8.836, 9.364, 7.681]], "Zr": [[5.811, 6.365, 1.035], [2.992, 8.186, 6.767], [0.243, 7.589, 8.78], [2.3, 5.278, 0.753]]}}, "structure_relaxed_by_dft": {"cubic_cell_side_angstrom": 10.672, "positions_angstrom": {"O": [[3.715, 4.182, 10.042], [9.794, 7.76, 6.992], [2.584, 10.019, 5.77], [9.129, 3.345, 9.609], [0.492, 1.134, 5.741], [10.132, 9.48, 9.163], [7.196, 1.996, 4.566], [7.358, 8.452, 8.628], [0.819, 3.991, 7.67], [8.098, 4.982, 4.299], [8.134, 5.259, 7.037], [6.156, 5.968, 9.737], [9.21, 7.85, 3.999], [1.695, 8.646, 3.163], [6.793, 10.058, 3.408], [5.868, 1.655, 1.916], [5.233, 9.056, 0.527], [1.711, 5.673, 2.617], [9.471, 0.194, 3.442], [8.405, 10.531, 6.138], [4.272, 7.636, 8.328], [6.249, 4.484, 1.627], [4.206, 10.309, 2.934], [1.25, 3.581, 10.666], [4.787, 8.492, 5.813], [2.539, 3.843, 5.039], [1.211, 6.759, 10.523], [3.512, 3.752, 2.013], [2.532, 9.425, 0.276], [3.602, 1.581, 0.14], [6.173, 2.587, 9.933], [9.487, 6.244, 9.347], [1.729, 1.267, 2.977], [3.384, 4.629, 7.524], [7.897, 0.09, 0.221], [9.501, 5.283, 1.864], [1.637, 6.756, 7.596], [8.698, 2.673, 6.522], [10.137, 8.616, 1.477], [0.04, 5.54, 5.243], [4.862, 7.016, 3.041], [7.192, 7.544, 5.721], [4.258, 1.704, 4.988], [1.814, 9.252, 8.162], [0.312, 0.824, 0.607], [5.343, 4.78, 5.062], [1.17, 1.436, 8.746], [8.614, 2.376, 1.694], [7.293, 7.645, 1.322], [6.064, 2.891, 7.034], [5.645, 0.05, 7.534], [3.836, 6.569, 0.556], [10.322, 2.924, 3.851], [2.864, 6.651, 5.342], [3.548, 1.906, 7.711]], "Sn": [[2.36, 3.148, 8.771], [7.153, 3.913, 5.709], [1.742, 5.221, 6.306], [8.977, 6.541, 5.574], [9.35, 1.473, 5.041], [4.966, 3.053, 0.752], [5.54, 0.986, 3.718]], "Zn": [[7.834, 9.148, 4.757], [4.251, 3.316, 6.284], [5.491, 8.807, 2.549], [7.85, 0.561, 2.132], [9.54, 3.945, 7.773], [10.413, 1.637, 2.31], [8.034, 4.024, 2.532], [1.347, 8.234, 1.232], [5.929, 8.666, 7.367], [6.995, 9.087, 10.428], [9.697, 4.907, 0.009], [7.876, 2.119, 10.565], [4.037, 10.57, 0.963], [7.033, 1.169, 6.714], [1.245, 0.165, 7.131], [3.957, 4.36, 3.751], [2.476, 10.323, 3.819], [10.525, 2.157, 9.991], [7.685, 6.45, 8.657], [9.66, 10.008, 0.285], [5.241, 1.675, 8.627], [10.506, 9.188, 3.377], [4.058, 0.376, 6.44], [8.994, 7.164, 2.081], [3.782, 8.236, 10.069], [1.479, 10.479, 9.78], [2.837, 7.096, 3.469], [4.511, 5.635, 8.767], [5.501, 6.83, 4.947], [0.057, 4.836, 3.408], [1.522, 2.321, 4.584], [2.142, 2.078, 1.311], [8.829, 9.364, 7.665]], "Zr": [[5.816, 6.348, 1.031], [2.999, 8.181, 6.754], [0.243, 7.589, 8.768], [2.294, 5.279, 0.751]]}}, "run_times": ["r²SCAN response to a field in our DFT code, 4 runs (99 atoms): 26 to 30 s each on one H100."]}